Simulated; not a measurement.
{"formula": "Ti2CoP", "space_group": "P2_1/m", "property": "plasma frequency and Fermi velocity", "method": {"name": "r²SCAN", "program": "The DFT code and BoltzTraP2 26.3.1", "known_error": "In our tests on 28 metals, its plasma frequencies missed the measured ones by 13% in the median and were mostly too high, most of all in the magnets Fe and FeSn, at 1.7 and 2.6 times the measured."}, "notes": ["BoltzTraP2 interpolated the bands from 497 irreducible k-points. The sums over the Fermi surface are at 300 K, without spin–orbit coupling. The plasma frequency is Drude's, unscreened. All electrons are taken to have one mean free path λ, which isn't calculated. Correlations that make electrons heavier are left out.", "The remaining notes are on the crystal's structure and ground state.", "r²SCAN puts the magnetic metals Cr, Fe and Co too low in energy beside many of their compounds, so one that has been made can seem unstable, most of all where that element is among its competing phases."], "values": {"plasma_frequency_eV": 3.35, "rms_fermi_velocity_1e5_m_per_s": 2.92, "resistivity_times_mean_free_path_1e-16_ohm_m2": 13.5, "lowest_plasma_frequency_eV": 2.68, "highest_plasma_frequency_eV": 3.76, "resistivity_times_mean_free_path_along_best_axis_1e-16_ohm_m2": 10.5, "resistivity_times_mean_free_path_along_worst_axis_1e-16_ohm_m2": 19.8}, "structure": {"cell": {"a": 4.882, "b": 3.465, "c": 6.925, "beta": 109.67}, "sites": [["Ti", "2e", 0.204, 0.25, 0.4186], ["Ti", "2e", 0.7304, 0.25, 0.9354], ["Co", "2e", 0.1349, 0.25, 0.7918], ["P", "2e", 0.6337, 0.25, 0.29]], "relaxed_in": "r²SCAN", "starting_structure": "a calculated one from the Alexandria database"}, "ground_state": {"method": "r²SCAN", "program": "dft", "energy_above_hull_meV_per_atom": 109, "magnetic_order": "none"}, "notes_on_the_results": {"notes": ["The plasma frequency is 3.76 eV along b, 3.51 at 17° from [101] and 2.68 at 3° from [10−1], with a root mean square of 3.35. On their own k-mesh, these sums have 0.70 states per eV and atom at the Fermi level.", "The resistivity times λ is 10.5 × 10⁻¹⁶ Ω m² along b, 12.9 at 22° from the normal to the bc plane and 19.8 at 6° from [10−1], with a harmonic mean of 13.5."]}, "run_times": {"this_property": ["r²SCAN single point with band energies, 3 runs (8 atoms, 384 k-points): from 6 s (bands at 180 k-points) to 16 s (bands at 320 k-points) on 16 vCPUs, summing to 29 s.", "BoltzTraP2, band interpolation and Boltzmann transport, 2 runs (8 atoms, 5 bands): 4 s (180 irreducible k-points) and 4 s (497 irreducible k-points) on 4 vCPUs (AMD EPYC).", "Together these used 8.3 vCPU-minutes."]}}